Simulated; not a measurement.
{"formula": "MgGeAs2", "space_group": "I-42d", "property": "point defect", "of": {"defect": "Ge on As's site"}, "method": {"name": "r²SCAN supercell at one k-point, searched from several starting structures in PBEsol, corrected for its size, and set against HSE06's band edges, with the energies of the states that are stable or nearly so from a larger supercell of 96 atoms", "program": "VASP 6.6.1, with our DFT code for the band edges and the permittivity, and pydefect 0.10.1 for the correction", "known_error": "This sort of defect wasn't checked systematically, but donors' levels deeper than 0.1 eV were 0.4 eV from measured ones on average, and anion vacancies' 0.6 eV; formation energies were 0.5 eV off for Schottky and Frenkel pairs, nearly all in halides, and a like calculation of neutral oxygen vacancies was 0.8 eV off; those tests had no larger supercell."}, "notes": ["Charges from +3 to −1 were calculated, in a supercell of 48 atoms whose images lie 10.9 Å apart. There, at one mean-value k-point, away from Γ, VASP relaxed 28 defect structures with PBEsol, and then, with r²SCAN, the best at each charge that the defect held. A relaxation stops, often at its first step in the second functional, once it is predicted to gain under 4 meV more in the first or 8 meV in the second, and that gain is counted. One that runs out of steps may have up to 50 meV left. The size correction (after Kumagai and Oba) uses a static permittivity of 11.9 to 12.5 by axis.", "The remaining notes are on the crystal's structure and ground state.", "The gap in r²SCAN is typically 20 to 30% too narrow, by our tests."], "caution": "Some of these results are doubtful; see the notes after them.", "values": {"host_band_gap_eV": 1.51, "stable_charges": [0, -1], "transition_levels": [{"charges": "0/-1", "above_valence_band_eV": 0.63, "below_conduction_band_eV": 0.88}], "formation_energy_with_fermi_level_at_valence_band_top_eV": {"+2": 2.07, "+1": 1.6, "0": 1.46, "-1": 2.09}, "formation_energy_with_fermi_level_in_mid_gap_eV": 1.33, "growth_for_these_energies": {"favours_the_defect": "most", "chemical_potentials_from_elements_at_0_K_eV": {"Ge": -0.05, "As": -0.07}, "in_equilibrium_with": ["the phases into which the crystal would decompose, in its place", "solid GeAs from the Materials Project", "solid Mg₃As₂ from the Materials Project"]}, "unpaired_electrons": {"0": 1, "-1": 0}, "capture_of_a_carrier": {"charge_before": 0, "captures": "electron", "zero_phonon_line_eV": 0.88, "relaxation_energy_eV": 0.23, "mean_phonon_energy_meV": 27, "huang_rhys_factor": 8.5, "classical_barrier_to_nonradiative_capture_eV": 0.45, "emission_peak_if_radiative_eV": 0.65, "emission_width_at_300_K_eV": 0.27}}, "structure": {"cell": {"a": 5.962, "c": 11.097}, "sites": [["Mg", "4a", 0, 0, 0], ["Ge", "4b", 0, 0, 0.5], ["As", "8d", 0.2752, 0.25, 0.125]], "relaxed_in": "r²SCAN", "starting_structure": "a calculated one from the Materials Project"}, "ground_state": {"method": "r²SCAN", "program": "our DFT code", "energy_above_hull_meV_per_atom": 8, "magnetic_order": "none"}, "notes_on_the_results": {"notes": ["Aligned by the mean electrostatic potential, HSE06's valence-band top lies 0.18 eV below r²SCAN's, and its conduction-band bottom 0.11 eV above r²SCAN's, whose gap is 1.21 eV with the supercell's settings. Unless it is said below, a deep level stays put while those edges move, so its depth changes by that edge's shift.", "With r²SCAN, VASP also relaxed the states that are stable or nearly so in a larger supercell, of 96 atoms whose images lie 13.8 Å apart, and corrected them likewise. That changed their energies by +0.11 eV at +1, −0.03 eV at 0, +0.07 eV at 0 with the hole trapped and −0.01 eV at −1. The results include those changes, while the structures, the relaxation that follows a capture and any other state's energy are the first cell's. Counting from the valence-band top, the first cell alone gave (0/−1) at 0.63 eV.", "No positive state was found to be stable in the gap (though the crossing (+1/0) lies only 0.14 eV inside the valence band).", "At a charge of −1, it has 2 Ge at 2.42 Å and 2 Mg at 2.59 Å, where As had 2 Ge at 2.44 Å and 2 Mg at 2.62 Å. At a charge of 0, with one unpaired electron and 53% of the atoms' spin on one Ge, it has 2 Ge at 2.44 Å and 2 Mg at 2.66 to 2.74 Å, where As had 2 Ge at 2.44 Å and 2 Mg at 2.62 Å.", "At a charge of +1 it or the atoms near it can rearrange, but the best such structure that was found misses being stable by 0.14 eV where it comes nearest: it has 2 Ge at 2.43 to 2.50 Å, 1 Mg at 2.67 Å and 1 As at 2.79 Å, where As had 2 Ge at 2.44 Å and 2 Mg at 2.62 Å (of which 1 Mg is now 3.58 Å away), and lies 0.8 Å off the site.", "These energies put the crystal 8 meV per atom above its competing phases of other formulas, which is within the functional's error, so it is taken as level with them, which narrows the chemical potentials' range or fixes them.", "At a charge of 0 the defect can capture an electron from the conduction-band bottom, which frees 0.88 eV. The atoms then move, by 2.2 amu^½ Å in mass-weighted distance, and give 0.23 eV to phonons, so the emission peaks at 0.65 eV. Of that relaxation, 0.04 eV is the correction for the cell's size, mostly for the ions' polarisation beyond it. The motion and its forces are only those within the cell. By the forces that set off that motion, the phonons' mean energy is 27 meV, and so the Huang–Rhys factor is 8.5. That makes the band 0.19 eV wide at half its height in the cold, and 0.27 eV at 300 K. The two states' parabolas cross 0.45 eV up, which is the classical barrier to capture without light. Any error in HSE06's gap passes into these energies. Stiff modes rule the phonons' mean energy, so the Huang–Rhys factor is a lower bound. In our tests in GaN, this method's emission peaks were 0.15 to 0.9 eV too low.", "With the Fermi level at the valence-band top, the formation energy is 2.70 eV at a charge of +3. By these runs that charge is never stable, and in a larger cell the defect may not keep it.", "At a charge of +2, where it isn't stable, the last carriers may be the band's own, which only so small a cell holds near the defect. Only the nearest neighbours are listed, so longer bonds may be left out."]}, "run_times": {"this_property": ["Our DFT code, r²SCAN single point (8 atoms, 75 k-points): 8 s on 4 vCPUs (AMD EPYC).", "Our DFT code, HSE06 single point with band energies (8 atoms, 75 k-points, bands at 5 k-points): 66 s on 16 vCPUs (AMD EPYC).", "Our DFT code, r²SCAN single point with band energies (8 atoms, 5×5×5 k-mesh, bands at 4 k-points): 11 s on 4 vCPUs (AMD EPYC).", "Our DFT code, r²SCAN DFPT Γ-point phonons, permittivity and Born charges with their ground state (8 atoms, 147 k-points, 8×8×8 k-mesh for the density and further k-points of its own for the field's response): 7.6 min on 4 vCPUs (Intel Xeon Platinum 8259CL).", "pydefect, finite-size charge corrections, 40 runs: 2 to 4 s each on 4 vCPUs, summing to 1.7 min.", "Its runs, timed or not, include those on the perfect crystal, and any on an element, but not those behind its hull of competing phases."]}}